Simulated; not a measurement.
{"formula": "AcPaMoO6", "space_group": "Pc", "property": "Bader charges", "method": {"name": "r²SCAN, with Bader's analysis of the density", "program": "our DFT code", "known_error": "In our tests on over 100 crystals, our DFT code's and VASP's mean charges of an element differed by 0.01 e in the median, and by about 0.3 e at most, in perchlorates, where our DFT code's match a calculation with all the electrons."}, "notes": ["A Bader charge is not an oxidation state: in a salt it's usually smaller, and in an alloy it also counts how the atoms share the space.", "Our own script averages the atoms' charges, and gives any maximum of the density on a bond between two like atoms of a non-metal or metalloid to those atoms.", "The values leave out spin–orbit coupling.", "The remaining notes are on the crystal's structure and ground state.", "Few compounds of Pa have been made, so a missing competing phase is likelier than usual.", "r²SCAN can choose the wrong magnetic order, or give one to a crystal that really has none."], "caution": "The crystal's structure or ground state is in some doubt; see the notes after the results.", "structure": {"cell": {"a": 5.535, "b": 4.228, "c": 11.554, "beta": 117.98}, "sites": [["Ac", "2a", 0, 0.0349, 0], ["Pa", "2a", 0.3387, 0.3678, 0.3296], ["Mo", "2a", 0.6788, 0.272, 0.6667], ["O", "2a", 0.0044, 0.0027, 0.7177], ["O", "2a", 0.3314, 0.4948, 0.6443], ["O", "2a", 0.4214, 0.0458, 0.4908], ["O", "2a", 0.5672, 0.0158, 0.7927], ["O", "2a", 0.7321, 0.4843, 0.5287], ["O", "2a", 0.9788, 0.497, 0.8444]], "relaxed_in": "r²SCAN", "starting_structure": "a calculated one from the Alexandria database"}, "values": {"mean_charges_e": {"Ac": 2.3, "Pa": 2.9, "Mo": 2.26, "O": -1.24}, "mean_basin_volumes_Å3": {"Ac": 19.2, "Pa": 16.0, "Mo": 11.3, "O": 12.2}}, "ground_state": {"method": "r²SCAN", "program": "our DFT code", "energy_above_hull_meV_per_atom": 232, "magnetic_order": "ferromagnetic", "kind_of_order_is_decided_in_this_method": false}, "notes_on_the_results": {"notes": ["The remaining notes are on the crystal's structure and ground state.", "The crystal's relaxation began in space group P4_2nm with 18 atoms in the primitive cell, and didn't keep that symmetry.", "The magnetic order is undecided, since the lowest states are too close to rank with confidence.", "The gap depends on the order: in r²SCAN and on the same k-points, another state, with opposed spins and no net moment, has a gap that is 0.12 eV wider.", "Without a U, the gap in r²SCAN of a compound with moments on an open d shell can be several times too narrow."]}, "run_times": {"this_property": ["Our DFT code, r²SCAN single point with Bader charges (36 atoms, 90 k-points, spin-polarised): 2.9 min on 16 vCPUs (Intel Xeon)."]}}